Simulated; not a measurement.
{"formula": "Tl2PbPuCl8", "space_group": "P2/m", "property": "refractive index and optical absorption", "method": {"name": "r²SCAN+rVV10 by independent particles, moved to HSE06's gap, without excitons, local fields, phonons or spin–orbit coupling", "program": "dft", "known_error": "We have no test on magnets, and in our tests on 54 other crystals with direct gaps over 1.2 eV, it missed the refractive index measured below the gap by 3% on average."}, "notes": ["Spin–orbit coupling, which is left out, splits a partly filled f shell, and may change the gap and this spectrum markedly.", "The onsets share the error of HSE06's gap. We have no test on such magnets, and in our tests on four magnetic dioxides of actinides HSE06 missed the measured gap by 0.3 eV on average.", "Coordinates of k are in the reciprocal axes of the conventional cell.", "The remaining notes are on the crystal's structure and ground state.", "A partly filled 5f shell has several states in r²SCAN, and a calculation can end in one that is up to 0.1 eV per atom above the lowest, with another gap and another ranking of the magnetic orders.", "r²SCAN puts the filled 5f levels of plutonium too high and the empty ones too low, so the real gap may be much wider than r²SCAN's, as it was by 1.5 to 2 eV in our tests of three dioxides.", "The ground state's two gaps alone don't show whether spin–orbit coupling has inverted the bands.", "r²SCAN+rVV10 can choose the wrong magnetic order, or give one to a crystal that really has none."], "caution": "Some of these results are doubtful; see the notes after them.", "values": {"refractive_index_at_long_wavelengths": 1.99, "electronic_permittivity": 3.97, "refractive_index_at_589_nm": 1.99, "refractive_index_at_589_nm_by_polarisation": {"at 36° from c": 1.95, "at 48° from a": 1.99, "along b": 2.02}, "birefringence_at_long_wavelengths": 0.177, "birefringence_at_589_nm": 0.071, "abbe_number": null, "onset_of_direct_absorption_at_1_per_μm_eV": 1.57, "onset_above_band_gap_eV": 0.07, "onset_of_direct_absorption_at_10_per_μm_eV": 5.04, "direct_absorption_at_589_nm_per_μm": 1.2, "efficiency_of_an_ideal_solar_cell_0.5_μm_thick_by_direct_absorption_percent": 25.5}, "structure": {"cell": {"a": 7.612, "b": 8.791, "c": 5.682, "beta": 102.16}, "sites": [["Tl", "2i", 0, 0.2461, 0], ["Pb", "1g", 0.5, 0, 0.5], ["Pu", "1h", 0.5, 0.5, 0.5], ["Cl", "2m", 0.2772, 0, 0.0335], ["Cl", "2n", 0.3026, 0.5, 0.0753], ["Cl", "4o", 0.2804, 0.2769, 0.5645]], "relaxed_in": "r²SCAN+rVV10", "starting_structure": "a calculated one from the Alexandria database"}, "ground_state": {"method": "r²SCAN+rVV10", "program": "dft", "energy_above_hull_meV_per_atom": 81, "magnetic_order": "ferromagnetic", "kind_of_order_is_decided_in_this_method": false}, "notes_on_the_results": {"notes": ["Every transition is moved up by 1.04 eV, which makes the least direct gap 1.53 eV, as in HSE06. The band gap in HSE06 is 1.50 eV, and without phonons nothing is absorbed between the two.", "The transition across r²SCAN+rVV10's least direct gap, at the zone-boundary point k = (0.5, 0.5, −0.5), is forbidden or nearly so: its Kane energy 2|p|²/m is under 0.01 eV. No transition at that point up to 3.0 eV higher has a mean Kane energy of 1 eV.", "Some polarisation reaches 1 per μm at 1.54 eV, and at 2.46 eV all of them do, a spread of 0.92 eV. The first polarisation lies at 24° from a and the last at 4° from c, 82° apart. In between, the strongest absorption falls back to 1.7 per μm, at 2.16 eV.", "Up to 9 eV, the mean ε₂, smoothed by 0.1 eV, has peaks of 0.63 at 1.8 eV, 0.75 at 3.7 eV, 0.69 at 4.2 eV and 5.3 at 7.2 eV.", "Light of 589 nm lies above the direct gap, so the index there is the real part of a complex one, which we haven't tested and which can change fast with the wavelength. The mean index rises by 0.0883 from 656 to 486 nm, for an Abbe number of 11.2, which doesn't count, since the crystal absorbs at or near those wavelengths.", "Sunlight (AM1.5G) offers 28.9 mA/cm² above the band gap of 1.50 eV, of which a film 500 nm thick on a mirror, with no reflection at its front, absorbs 23.1. With only the radiative loss of a perfect absorber with that gap, a film's efficiency would be 25.5%. That is as uncertain as the absorption near the edge.", "The shift exceeds the gap that it corrects, so the strength of the absorption near the edge is uncertain. Where that absorption is strong, the index is uncertain too, even at long wavelengths. In a magnet one shift for all transitions is crude, and those within an ion's own shell, which colour many such crystals, are missing. Local fields would lower the index and the absorption most for light polarised perpendicular to its layers. In our tests on four layered semiconductors, that index less the one within the layers was 0.2 to 0.6 too high, so a large birefringence may be half the real one, and a small one many times too small or of the wrong sign. With Tl, Pb and Pu, spin–orbit coupling could lower the edge by anything from almost nothing to about 1.2 eV, and no value from this spectrum is corrected for that. If p, d or f levels of Tl, Pb and Pu form a band edge, spin–orbit coupling mixes them, which can brighten a weak or forbidden transition, though not one that parity forbids, and can shrink the spread between polarisations. r²SCAN+rVV10 misplaces the f levels of Pu, so the transitions from or to them are unreliable.", "The remaining notes are on the crystal's structure and ground state.", "The crystal's relaxation moved far from the starting structure.", "The ground state's moments on plutonium are the spins alone, without the orbital moments that spin–orbit coupling brings. The real moments on plutonium, and their order, may be quite different, or they may vanish.", "The magnetic order is undecided, since the lowest states are too close to rank with confidence.", "The gap depends on the order: in r²SCAN+rVV10 and on the same k-points, another state, with opposed spins and no net moment, has a gap that is 0.10 eV wider."]}, "run_times": {"this_property": ["HSE06 single point with band energies, 2 runs (12 atoms, 20 k-points, bands at 8 k-points, spin-polarised): 7.4 to 7.7 min each on 16 vCPUs (Intel Xeon).", "PBEsol+U single point, 2 runs (12 atoms, 8 k-points, spin-polarised): 19 to 22 s each on 4 vCPUs (Intel Xeon).", "PBEsol+U search for the lowest filling of the orbitals (12 atoms, 8 k-points, spin-polarised, light settings): 2.2 min on 4 vCPUs (Intel Xeon).", "r²SCAN+rVV10 single point with independent-particle optics, 2 runs (12 atoms, 120 k-points, spin-polarised): 65 s (1 k-point for the optics, 29 empty bands) and 6.3 min (77 empty bands, k·p interpolation between the k-points) on 16 vCPUs (Intel Xeon).", "Together these used 6.2 vCPU-hours."]}}